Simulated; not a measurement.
{"formula": "C10H12O3", "space_group": "P2_1", "property": "relaxed structure and formation energy", "method": {"name": "r²SCAN+rVV10", "program": "dft", "known_error": "On molecular and organic crystals with hydrogen in our tests, none with a Hubbard U, it put 14 formation energies 0.1 eV per atom below their measured enthalpies, and made volumes 5% too small, on average. Its competing phases and elements may have used any of our builds. Put on one zero, their energies agreed within 0.13 meV per atom in nine of ten, but about one magnetic run in fifty ended in another state."}, "notes": ["The hull is built from a list of measured and predicted phases of these elements, in the same method. Most of those were relaxed by a learned potential and then loosely by DFT, which in a few left the potential's cell as it was.", "The formation energy leaves out zero-point energy, which matters with so much hydrogen.", "The cohesive energy is relative to free atoms, and not to free molecules.", "An organic compound can lie far above the hull and still keep, since its bonds change only over high barriers.", "The groups are judged by their atoms' distances, and leave out bonds to metals.", "A label such as C1 counts that element's sites, in the structure's order.", "The formation energy is relative to graphite, H₂ molecules and O₂ molecules.", "Our list of phases has no other structure of this formula, so none was compared.", "In a crystal of molecules, the gap in r²SCAN+rVV10 was typically 35 to 45% narrower than by G₀W₀ in our tests."], "values": {"formation_energy_eV_per_atom": -0.283, "energy_above_hull_meV_per_atom": 178, "cohesive_energy_eV_per_atom": 4.83, "band_gap_eV": 4.1, "gap_is_direct": false, "least_direct_gap_eV": 4.23, "density_g_per_cm3": 1.43, "volume_Å3_per_atom": 8.4, "magnetic_order": "none", "covalent_groups_of_non_metals_per_formula_unit": {"C10H12O3": 1}, "dimensions_of_bonding": 0, "is_polar": true, "nearest_neighbours_Å": {"H–O": 0.98, "C–H": 1.08, "C–O": 1.22, "C–C": 1.39}, "neighbours": {"C1": "2 H at 1.10 Å (105° apart) and 2 C at 1.51 and 1.52 Å (C–C–C 114°)", "C2": "1 O at 1.22 Å and 2 C at 1.50 and 1.51 Å", "C3": "1 H at 1.10 Å, 1 O at 1.43 Å and 2 C at 1.51 and 1.52 Å", "C4, C6, C8, C9 and C10": "1 H at 1.08 to 1.09 Å and 2 C at 1.39 to 1.40 Å (C–C–C 120 to 121°)", "C5": "3 C (1 at 1.39, 1 at 1.40 and 1 at 1.51 Å)", "C7": "2 H at 1.09 and 1.10 Å (106° apart), 1 O at 1.41 Å and 1 C at 1.50 Å (O–C–C 113°)", "H1, H2, H3, H4, H5, H6, H8, H9, H11 and H12": "1 C at 1.08 to 1.10 Å", "H7": "1 O at 0.98 Å, facing 1 O at 1.76 Å (O–H···O 158°)", "H10": "1 O at 0.99 Å, facing 1 O at 1.71 Å (O–H···O 179°)", "O1": "1 C at 1.22 Å", "O2 and O3": "1 H at 0.98 to 0.99 Å and 1 C at 1.41 to 1.43 Å"}, "lowest_mixture_of_other_formulas": [{"formula": "H2O", "space_group": "R-3", "share_of_atoms": 0.36, "formation_energy_eV_per_atom": -1.067, "structure_is_from": "the Materials Project"}, {"formula": "C", "share_of_atoms": 0.34}, {"formula": "CH4", "space_group": "I-43m", "share_of_atoms": 0.3, "formation_energy_eV_per_atom": -0.258, "structure_is_from": "the Materials Project"}], "energy_above_that_mixture_meV_per_atom": 178}, "structure": {"cell": {"a": 7.939, "b": 5.218, "c": 10.746, "beta": 109.43}, "sites": [["C", "2a", 0.0134, 0, 0.2075], ["C", "2a", 0.1151, 0.1756, 0.1464], ["C", "2a", 0.1592, 0.6128, 0.7848], ["C", "2a", 0.1806, 0.5524, 0.5586], ["C", "2a", 0.2244, 0.4664, 0.6885], ["C", "2a", 0.2412, 0.4224, 0.4688], ["C", "2a", 0.2772, 0.0591, 0.1261], ["C", "2a", 0.3279, 0.2458, 0.7268], ["C", "2a", 0.3468, 0.2046, 0.5083], ["C", "2a", 0.3894, 0.1161, 0.6372], ["H", "2a", 0.0105, 0.3156, 0.8443], ["H", "2a", 0.103, 0.9576, 0.3076], ["H", "2a", 0.1002, 0.7242, 0.5285], ["H", "2a", 0.1332, 0.8117, 0.7503], ["H", "2a", 0.2081, 0.4936, 0.3686], ["H", "2a", 0.2301, 0.9156, 0.0471], ["H", "2a", 0.3238, 0.3675, 0.0333], ["H", "2a", 0.3645, 0.1783, 0.828], ["H", "2a", 0.354, 0.9531, 0.2147], ["H", "2a", 0.4039, 0.6613, 0.9093], ["H", "2a", 0.3986, 0.1049, 0.4402], ["H", "2a", 0.4717, 0.9471, 0.6696], ["O", "2a", 0.0741, 0.3979, 0.1176], ["O", "2a", 0.2866, 0.6115, 0.9147], ["O", "2a", 0.3917, 0.2418, 0.0994]], "relaxed_in": "r²SCAN+rVV10", "before_relaxation": {"source": "a measured one from the Crystallography Open Database", "space_group": "P2_1", "cell": {"a": 7.957, "b": 5.468, "c": 11.043, "beta": 109.17}, "sites": [["C", "2a", 0.0187, 0, 0.2077], ["C", "2a", 0.1201, 0.1684, 0.1502], ["C", "2a", 0.1546, 0.6034, 0.7844], ["C", "2a", 0.1827, 0.5447, 0.5669], ["C", "2a", 0.2199, 0.4618, 0.692], ["C", "2a", 0.2439, 0.4181, 0.4808], ["C", "2a", 0.2768, 0.0575, 0.1235], ["C", "2a", 0.3189, 0.2483, 0.7276], ["C", "2a", 0.3447, 0.2098, 0.5194], ["C", "2a", 0.3799, 0.1255, 0.6423], ["H", "2a", 0.0075, 0.3509, 0.8426], ["H", "2a", 0.0942, 0.9565, 0.2935], ["H", "2a", 0.116, 0.6864, 0.5407], ["H", "2a", 0.1342, 0.7731, 0.7547], ["H", "2a", 0.2169, 0.474, 0.397], ["H", "2a", 0.2338, 0.944, 0.0525], ["H", "2a", 0.3283, 0.3218, 0.0368], ["H", "2a", 0.344, 0.1882, 0.8104], ["H", "2a", 0.3462, 0.965, 0.1981], ["H", "2a", 0.3786, 0.6321, 0.9092], ["H", "2a", 0.3885, 0.1269, 0.4625], ["H", "2a", 0.4461, 0.9832, 0.668], ["O", "2a", 0.0841, 0.3816, 0.1274], ["O", "2a", 0.2787, 0.6024, 0.9115], ["O", "2a", 0.3883, 0.2306, 0.0935]]}}, "measured": ["Measured at an unlisted temperature: a = 7.957 Å, b = 5.468 Å, c = 11.043 Å and β = 109.17° (Acta Crystallographica E, 2006; COD 2211672). The relaxed volume is 7.5% smaller. In the measured cell, the relaxed fractional coordinates put every atom but H within 0.14 Å of its measured place, and every H within 0.32 Å. A measured place of H is often rough, above all where it was found with X-rays, which hardly see H and put it too near the atom that it is bonded to."], "notes_on_the_results": {"notes": ["DFT reaches this structure both by itself and after a learned potential has taken the relaxation's first steps. No distortion of lower symmetry was looked for, except any that an order of spins or orbitals brings, so the crystal may be unstable against one.", "Its volume ends 8% smaller than in the measured structure from which it began. The calculation leaves out thermal and zero-point expansion.", "The strongest bonds, judged by their lengths, form separate C₁₀H₁₂O₃ groups, and the shortest contact between those is H–O at 1.71 Å. Between atoms other than H it is O–O at 2.69 Å.", "No moments survive from a start with parallel spins.", "The band gap is indirect, from the zone-boundary point k = (0.5, 0.5, −0.5) to a point near k = (0.32, 0, −0.63). The least direct gap lies at the zone-boundary point k = (0, 0, 0.5). Here k is in the reciprocal axes of the conventional cell."]}, "run_times": {"relaxation_and_ground_state": ["The learned potential PET-MAD, first guess at the structure, which DFT may not use (50 atoms): 35 s on 4 vCPUs (AMD EPYC).", "r²SCAN+rVV10 single point, 2 runs (50 atoms, 24 k-points, spin-polarised): 18 to 28 s each on 16 vCPUs (Intel Xeon).", "r²SCAN+rVV10 relaxation, 4 runs (50 atoms): from 18 s (12 k-points, 11 steps) to 30 s (96 k-points, 2 steps) on 16 vCPUs (Intel Xeon), summing to 93 s.", "r²SCAN+rVV10 single point with band energies, 3 runs (50 atoms, 24 k-points): from 11 s (bands at 25 k-points) to 39 s (bands at 77 k-points) on 16 vCPUs, summing to 77 s.", "Together these used 60 vCPU-minutes."]}}